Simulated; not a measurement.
{"formula": "InHfF6", "space_group": "Fm-3m", "property": "orbital make-up of the electronic states", "method": {"name": "r²SCAN, with Löwdin's projections of the states", "program": "our DFT code", "known_error": "In our tests on 61 crystals, our DFT code and VASP agreed within 0.05 eV on a centre and 1 point on a share nine times in ten, but another choice of orbitals often changes a share by 10 to 60% of itself, and typically moves a centre by 0.1 eV, or by 0.3 for an early metal's d and 0.7 for a metal's p."}, "notes": ["Our DFT code projects the states on free atoms' orbitals, made orthogonal by Löwdin's method, and our own script averages over energy, so counts and shares are approximate.", "A shell's centre is the mean energy of the middle 80% of its filled states, over all its element's atoms, and its marks are the means around their 10% and 90% points. Its count includes its share of the bonds, so a formally empty shell has one too.", "What a shell has below the lowest energy that is counted, as in the 2s bands of N, O and F, is left out, so its count can be short.", "Energies are from the valence-band top, and states are counted down to −12 eV, or −17 for In 5s. A shell may have gaps between its marks, so its centre is a mean and needn't be a level. Weight in a distant band can pull a mark far out, and the centre too.", "The shares of the highest filled and the lowest empty state are means over any states that are degenerate with them. Those within 0.3 eV can differ, since a flatter band nearby can outweigh that state.", "The rest of the states lies in shells that aren't named, such as most elements' outer s, or in no orbital, as between the atoms. Most metals' empty p shells aren't projected on, so their neighbours' counts and shares take in part of that weight.", "These states are calculated without spin–orbit coupling, which would split Hf 5d and In 5p.", "The remaining notes are on the crystal's structure and ground state.", "r²SCAN can choose the wrong magnetic order, or give one to a crystal that really has none."], "caution": "The crystal's structure or ground state is in some doubt; see the notes after the results.", "values": {"filled_shells": {"In 5s": {"electrons_per_atom": 1.1, "centre_eV": -2.9, "lower_mark_eV": -8.7, "upper_mark_eV": 0.0}, "In 5p": {"electrons_per_atom": 0.4, "centre_eV": -7.01, "lower_mark_eV": -8.0, "upper_mark_eV": -5.7}, "Hf 5d": {"electrons_per_atom": 1.4, "centre_eV": -6.91, "lower_mark_eV": -8.0, "upper_mark_eV": -5.9}, "F 2p": {"electrons_per_atom": 5.5, "centre_eV": -6.04, "lower_mark_eV": -7.6, "upper_mark_eV": -5.2}}, "shares_within_0.3_eV_of_the_valence_band_top_percent": {"In 5s": 68, "F 2p": 17, "Hf 5d": 5, "the rest": 10}, "shares_within_0.3_eV_of_the_conduction_band_bottom_percent": {"In 5s": 70, "F 2p": 15, "Hf 5d": 5, "the rest": 9}, "shares_of_the_highest_filled_state_percent": {"In 5s": 68, "F 2p": 18, "Hf 5d": 7, "the rest": 7}, "shares_of_the_lowest_empty_state_percent": {"In 5s": 68, "F 2p": 14, "In 5p": 1, "the rest": 16}}, "structure": {"cell": {"a": 8.618}, "sites": [["In", "4a", 0, 0, 0], ["Hf", "4b", 0.5, 0.5, 0.5], ["F", "24e", 0.2675, 0, 0]], "relaxed_in": "r²SCAN", "starting_structure": "a calculated one from the Alexandria database"}, "ground_state": {"method": "r²SCAN", "program": "our DFT code", "energy_above_hull_meV_per_atom": 166, "magnetic_order": "antiferromagnetic"}, "notes_on_the_results": {"notes": ["The remaining notes are on the crystal's structure and ground state.", "Where a spin is spread over several atoms, as here, the gap in r²SCAN was typically about half of HSE06's in our tests."]}, "run_times": {"this_property": ["Our DFT code, r²SCAN single point with density of states (16 atoms, 6×6×6 k-mesh, 11×11×11 k-mesh for the density of states, spin-polarised): 57 s on 16 vCPUs (AMD EPYC)."]}}